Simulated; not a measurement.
{"what": "the Ti 2p, Hf 4f and O 1s XPS lines at a defect", "defect": "a vacancy of O", "place": "0.9 Å from the electrode's outer plane at interface 2", "stack": "monoclinic HfO₂(001) between TiN(111) electrodes", "series": ["XPS lines: A vacancy of O (3-fold in the interior), in a stack of monoclinic HfO₂(001) between TiN(111) electrodes, by its depth", "XPS lines: A vacancy of O at the interface, for monoclinic HfO₂ between electrodes, by the electrode"], "model": "The clean cell has 356 atoms and an area of 159 Å², with sides of 15.3 and 10.4 Å. It repeats the electrode and the oxide with no vacuum, so it's a shorted capacitor with two interfaces, whose outer planes of metal are 18.3 Å apart. The electrode is 7 atomic planes of rock-salt TiN(111), ending in Ti. It's strained by +2.5% and 0.0% in the plane, to fit the oxide, which has r²SCAN's lattice. The oxide has its exact formula, with no further oxygen for the electrode. From interface 1 to 2, its planes of 12 cations have 12, 24, 24, 24, 24, 24 and 12 O atoms before, between and after them. The learned potential PET-MAD annealed its faces from 2200 K, with springs that kept the electrode whole and the layers from mixing. r²SCAN took the lowest of 3 such stacks, tried 28 local disturbances on it (none of the last round lowered it by over 0.06 eV), and relaxed its atoms and period. It is one model, and a real interface has many structures.", "method": "XPS binding energies by ΔSCF in VASP 6.6.1, with plane waves to 420 eV and PAW potentials, in the meta-GGA r²SCAN, the meta-GGA LAK and the GGA PBEsol, each self-consistent. A binding energy is the total energy with one core electron taken from one atom, less the ground state's, with the atoms held. The valence electrons relax about the hole. The hole is spherical and has no spin, and the other core electrons are frozen, so there are no multiplets, spin–orbit splittings, satellites or widths. The structures were relaxed beforehand in our DFT code's r²SCAN. The runs have the one k-point (¼, ¼, 0), 0.2 eV of Gaussian smearing and no spin. The electron goes to the Fermi level, so the cell stays neutral. The hole's periodic images are removed by this study's own model of a Gaussian charge between grounded plates, with the oxide's calculated optical permittivity. The metal's electrons screen the hole, partly on its own atom, whose gain is counted in the bands within about 1 eV of the Fermi level. Holes are made only in the metal and within about 5.5 Å of it, since in so small a cell a further one and its images can pull the oxide's conduction band down to the Fermi level. The defect has the lowest form that a search found near its site, from starts that were built by rule or proposed by learned potentials. It's named as it was built, and its bonds show what it became. Only a few of the added and near atoms have a hole. Most near ones were picked for a bond to an added atom or for the largest change of their potential in our DFT code, so they aren't typical. The Fermi level sets its charge. Its own images are removed by that model too, with the static permittivity and a charge that is fitted to the far atoms' levels. The PAW files are Hf_sv_GW, N, O and Ti_sv. Where mixing didn't settle, a run went on by direct minimisation, and any error from FEXCP is that first try's.", "known_errors": "Against measurements, this study's HSE06 values (r²SCAN's at metals) were off on average by 0.32 eV (28.4%) in 55 shifts of atoms at interfaces or defects (with the right sign in 50 of the 51 of 0.3 eV or more), 0.33 eV (12.1%) in 16 shifts between layers (with the right sign in 16 of the 16 of 0.3 eV or more) and 0.42 eV (42% of a typical shift of 1 eV) in 38 lines counted from another element's or from a metal's Fermi level. Our marks are 25% with nine right signs in ten for each of the first two groups, and 0.5 eV for the third. By those, the first misses. Without GeO₂'s values, whose miss led us to change Ge's PAW file, the first group was 0.29 eV (26.6%) off, and the first misses. 49 more measured values have no calculated one. A measured peak's assignment to a bonding is itself often inferred, and some were measured on another shell, as Ga's and Ge's 3d. Of the shifts in the first two groups, O's 12 were 0.50 eV (32.1%) off. As a test of the frozen core, HSE06's shifts between gas molecules were set against all-electron ΔSCF in PySCF: Ti 2p was, in one shift, 0.29 eV (7%) too large; Hf 4f was, on average over 3 shifts, 0.29 eV (21%) too large; O 1s was, on average over 15 shifts, 0.02 eV (1%) off. The oxide's binding energies include this model's interface dipole, and are probably too high: against 18 measurements, such stacks' barriers for electrons in our DFT code's HSE06 were 0.8 eV off on average (25%) with oxidised interfaces and 1.3 eV (42%) with stoichiometric ones, mostly too low. In r²SCAN, in two stacks on Ru, a 4 × 4 mesh of k-points lowered the metal's line by 0.12 to 0.13 eV, which can be most of a metal atom's shift, and six of the oxide's by up to 0.06 eV (6% of a shift of 1 eV). In four stacks, twice the area moved eight of the oxide's lines by −0.07 to +0.12 eV. It raised most those whose hole draws part of an electron into the oxide, as happens where the barrier is low. ", "notes": ["No value is given where the hole and its periodic images pull an empty level of the oxide down to the Fermi level, and so draw electrons from the metal, which sudden photoemission need not do. That is so in r²SCAN, LAK and PBEsol for Hf199 in the clean stack, Hf196 in the clean stack and Hf299 in the clean stack.", "A hole within 3.5 Å of the metal can take much of an electron from it. Its value is then that of this well-screened state, which lies up to about 1 eV under the poorly screened one, may hold only part of the line's intensity, and doesn't count in a mean line. That is so in r²SCAN and PBEsol for Hf341 in the clean stack."], "conventions": "A shift is positive where the binding energy is higher, and counts from a layer's mean line in the clean stack: Ti 2p from that of the electrode and Hf 4f and O 1s from that of the monoclinic HfO₂(001). A mean line is that of the layer's regular inner atoms, with their mean initial state and the mean screening of up to three of them. In the oxide they are those 3 to 5.5 Å from the metal, which screens them more than it would a thick film, and so unevenly that this zero is uncertain by a few tenths of an eV. A shift's initial-state part is that of the core's Kohn–Sham level in the ground state, and its final-state part is the rest, which comes from how the hole is screened. Each binding energy is calculated as a difference from the same line in a gas, and put on an absolute scale by the measured Ti 2p₃/₂ at 465.4 eV in TiCl₄ (as given in Kahk, Faraday Discuss., 236, 364, 2022) and O 1s at 539.9 eV in H₂O (as given in Huang, J. Chem. Theory Comput., 20, 7990, 2024). A shift uses no measured value. Bader charges are our DFT code's, in r²SCAN, without the hole. Atoms keep their numbers in the clean stack. A depth counts from the plane that divides two layers, which an interface's own atoms can lie on either side of. Added atoms follow the last. A change is an atom's binding energy with the defect, less its own in the clean stack. Places in Å count from the defect's centre, with z across the layers.", "mean_lines_of_the_clean_stack": [{"line": "Ti 2p", "layer": "electrode", "inner_atoms": 40, "of_which_a_hole_counts_in_the_mean": 1, "shift_eV": "the zero", "Ti 2p₃/₂ binding energy from the Fermi level, eV": {"r²SCAN": 455.21, "LAK": 455.08, "PBEsol": 455.64}, "standard_deviation_of_their_initial_state_shifts_in_PBEsol_eV": 0.05}, {"line": "Hf 4f", "layer": "monoclinic HfO₂(001)", "inner_atoms": 24, "of_which_a_hole_counts_in_the_mean": 0, "shift_eV": "the zero", "standard_deviation_of_their_initial_state_shifts_in_PBEsol_eV": 0.17}, {"line": "O 1s", "layer": "monoclinic HfO₂(001)", "inner_atoms": 47, "of_which_a_hole_counts_in_the_mean": 3, "shift_eV": "the zero", "O 1s binding energy from the Fermi level, eV": {"r²SCAN": 531.49, "LAK": 531.45, "PBEsol": 531.56}, "standard_deviation_of_their_initial_state_shifts_in_PBEsol_eV": 0.31, "part of the line that is screening by the other layers, in the continuum model, eV": -0.37}], "the_same_atoms_in_the_clean_stack": [{"atom": "Ti15", "place": "in the electrode's outer plane at interface 2", "bonds_angstrom": {"N32": 2.0, "O353": 2.021, "O354": 2.035, "N33": 2.061, "N37": 2.12, "O347": 2.185}, "bader_charge": 1.85, "Ti 2p shift, eV": {"r²SCAN": -0.17, "LAK": -0.18, "PBEsol": -0.15}, "parts_of_PBEsol's_shift_eV": {"initial_state": -0.03, "final_state": -0.12}, "Ti 2p₃/₂ binding energy from the Fermi level, eV": {"r²SCAN": 455.03, "LAK": 454.9, "PBEsol": 455.49}}, {"atom": "Hf341", "place": "2.5 Å into the monoclinic HfO₂(001) from the electrode's outer plane at interface 2", "bonds_angstrom": {"O353": 1.98, "O317": 2.092, "O329": 2.111, "O323": 2.135, "O354": 2.201, "O345": 2.57}, "bader_charge": 2.07, "Hf 4f binding energy from the Fermi level, less that of gaseous HfF₄ from the vacuum, eV": {"r²SCAN": -9.42, "LAK": -9.3, "PBEsol": -9.29}, "its_gain_of_electrons_with_the_hole_in_r²SCAN": 0.42}, {"atom": "O329", "place": "3.3 Å into the monoclinic HfO₂(001) from the electrode's outer plane at interface 2", "bonds_angstrom": {"Hf338": 2.06, "Hf305": 2.103, "Hf341": 2.111}, "bond_angles_degrees": [104, 105, 146], "bader_charge": -1.33, "O 1s shift, eV": {"r²SCAN": -0.4, "LAK": -0.37, "PBEsol": -0.4}, "parts_of_PBEsol's_shift_eV": {"initial_state": -0.39, "final_state": -0.01}, "O 1s binding energy from the Fermi level, eV": {"r²SCAN": 531.1, "LAK": 531.08, "PBEsol": 531.16}, "its_gain_of_electrons_with_the_hole_in_r²SCAN": 0.0}], "with_the_defect": [{"place": "0.9 Å outside the electrode's outer plane at interface 2", "broken_bonds_angstrom": {"Hf341–O345": 2.88}, "atoms_with_a_hole": [{"atom": "Ti15", "which": "2.0 Å from the defect's centre", "place": "in the electrode's outer plane at interface 2", "bonds_angstrom": {"N32": 2.009, "O354": 2.024, "N33": 2.04, "N37": 2.097, "O347": 2.188}, "bader_charge": 1.45, "Ti 2p shift, eV": {"r²SCAN": -0.51, "LAK": -0.5, "PBEsol": -0.51}, "parts_of_PBEsol's_shift_eV": {"initial_state": -0.49, "final_state": -0.02}, "Ti 2p₃/₂ binding energy from the Fermi level, eV": {"r²SCAN": 454.7, "LAK": 454.58, "PBEsol": 455.13}, "change_eV": {"r²SCAN": -0.34, "LAK": -0.32, "PBEsol": -0.36}, "parts_of_PBEsol's_change_eV": {"initial_state": -0.46, "final_state": 0.1}}, {"atom": "Hf341", "which": "1.8 Å from the defect's centre", "place": "2.5 Å into the monoclinic HfO₂(001) from the electrode's outer plane at interface 2", "bonds_angstrom": {"O329": 2.016, "O317": 2.12, "O323": 2.147, "O354": 2.219, "Ti16": 3.089}, "bader_charge": 1.59, "Hf 4f binding energy from the Fermi level, less that of gaseous HfF₄ from the vacuum, eV": {"r²SCAN": -9.42, "LAK": -9.32, "PBEsol": -9.22}, "its_gain_of_electrons_with_the_hole_in_r²SCAN": 0.26, "change_eV": {"r²SCAN": 0.0, "LAK": -0.02, "PBEsol": 0.08}, "parts_of_PBEsol's_change_eV": {"initial_state": 0.21, "final_state": -0.13}}, {"atom": "O329", "which": "2.4 Å from the defect's centre", "place": "3.2 Å into the monoclinic HfO₂(001) from the electrode's outer plane at interface 2", "bonds_angstrom": {"Hf341": 2.016, "Hf338": 2.08, "Hf305": 2.198}, "bond_angles_degrees": [103, 104, 150], "bader_charge": -1.35, "O 1s shift, eV": {"r²SCAN": -0.3, "LAK": -0.29, "PBEsol": -0.29}, "parts_of_PBEsol's_shift_eV": {"initial_state": -0.15, "final_state": -0.14}, "O 1s binding energy from the Fermi level, eV": {"r²SCAN": 531.19, "LAK": 531.16, "PBEsol": 531.27}, "its_gain_of_electrons_with_the_hole_in_r²SCAN": 0.0, "change_eV": {"r²SCAN": 0.1, "LAK": 0.08, "PBEsol": 0.11}, "parts_of_PBEsol's_change_eV": {"initial_state": 0.24, "final_state": -0.13}}], "near_atoms_angstrom": {"Hf341": [0.74, -0.7, -1.53], "Ti12": [-1.37, 0.96, 0.93], "Ti15": [0.09, -1.71, 1.04], "Ti16": [1.72, 0.92, 0.92], "O329": [-0.71, 0.51, -2.23], "N33": [-1.39, -0.78, 2.09], "N34": [0.17, 1.76, 2.04], "N37": [1.7, -0.8, 2.03], "O354": [1.42, -2.42, -0.31], "O347": [-1.4, -2.5, -0.35], "O348": [-1.34, 2.72, -0.42], "O355": [-3.04, 0.15, -0.48], "Ti55": [0.12, 0.1, 3.26], "Ti11": [-2.89, -1.62, 0.96], "Hf338": [-2.38, 1.69, -1.89], "O317": [1.74, 0.3, -3.12], "Ti13": [0.07, 3.5, 1.0]}, "PBEsol's initial-state changes of the near atoms' lines, with no hole, eV": {"Hf341 4f": 0.21, "Ti12 2p": -0.19, "Ti15 2p": -0.46, "Ti16 2p": -0.34, "O329 1s": 0.24, "N33 1s": 0.03, "N34 1s": 0.01, "N37 1s": -0.02, "O354 1s": -0.02, "O347 1s": 0.09, "O348 1s": 0.03, "O355 1s": 0.08, "Ti55 2p": 0.01, "Ti11 2p": 0.05, "Hf338 4f": -0.14, "O317 1s": 0.07, "Ti13 2p": -0.02}}], "agreement_of_the_functionals_on_the_changes": {"margin": 0.1, "all methods": {"on_each_atom's_sign": {"agree": 1, "disagree": 0, "too_close_to_tell": 2}, "on_each_pair's_order": {"agree": 2, "disagree": 0, "too_close_to_tell": 1}}, "LAK against r²SCAN": {"on_each_atom's_sign": {"agree": 1, "disagree": 0, "too_close_to_tell": 2}, "on_each_pair's_order": {"agree": 2, "disagree": 0, "too_close_to_tell": 1}, "mean_difference": -0.00667, "mean_absolute_difference_as_percent_of_the_mean_size": 13.6, "mean_absolute_difference_in_changes_between_atoms_as_percent_of_their_mean_size": 9.1}, "PBEsol against r²SCAN": {"on_each_atom's_sign": {"agree": 1, "disagree": 0, "too_close_to_tell": 2}, "on_each_pair's_order": {"agree": 2, "disagree": 0, "too_close_to_tell": 1}, "mean_difference": 0.0233, "mean_absolute_difference_as_percent_of_the_mean_size": 25.0, "mean_absolute_difference_in_changes_between_atoms_as_percent_of_their_mean_size": 22.7}}, "median minutes for one hole on 32 CPUs, with each functional starting from the last one's orbitals": {"PBEsol": 29.5, "r²SCAN": 24.3, "LAK": 28.7}, "run_times": ["single points of the ground state in VASP, in PBEsol, then r²SCAN, then LAK, 2 runs (355 to 356 atoms): 4,106 to 4,413 s each on 32 vCPUs (AMD EPYC).", "single points with a core hole in VASP, in PBEsol, then r²SCAN, then LAK, 13 runs (355 to 356 atoms): 3,620 to 12,038 s each on 32 vCPUs (AMD EPYC, Intel Xeon)."]}